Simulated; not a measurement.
{"formula": "RbCrPuO6", "space_group": "P2_1", "property": "magnetic ground state among collinear orders", "method": {"name": "r²SCAN", "program": "dft", "known_error": "On compounds of Ce, Yb and the actinides in our tests, it told rightly whether a magnet has a net moment or is an antiferromagnet in 29 of 41, and gave moments to 30 of 43 that have no magnetic order."}, "notes": ["The moments are spins alone, and a site's is that within a sphere whose radius is about 0.4 of its atom's shortest bond.", "A label such as Pu1 counts that element's sites, in the structure's order.", "The values with spin–orbit coupling rest on a further run, with no atom moved and the spins started along c. All the others leave it out. A small change in an actinide's spin doesn't show that the coupling matters little.", "A partly filled 5f shell has several states in r²SCAN, and a calculation can end in one that is up to 0.1 eV per atom above the lowest, with another gap and another ranking of the magnetic orders. An order of the 5f electrons can distort a crystal far more here than it really does: in our tests it strained a cubic one by 3.5%.", "The moments on plutonium are the spins alone, without the orbital moment, which opposes the spin and is usually as large or larger. The real moments on plutonium, and their order, may be quite different, or they may vanish.", "r²SCAN puts the filled 5f levels of plutonium too high and the empty ones too low, so the real gap may be much wider than r²SCAN's, as it was by 1.5 to 2 eV in our tests of three dioxides.", "With spin–orbit coupling a gap in r²SCAN is usually too narrow, so it needn't be nearer the real one than the gap without."], "caution": "Some of these results are doubtful; see the notes after them.", "values": {"magnetic_order": "ferrimagnetic", "kind_of_order_is_decided_in_this_method": false, "net_moment_μB_per_formula_unit": 0.0, "site_moments_μB": {"Pu1": 2.38, "Pu2": -2.38, "O4": 0.12, "O1": -0.13, "O7": -0.12, "O2": 0.14}, "with_spin_orbit": {"sizes_of_spin_moments_μB": {"Pu": 2.25}}, "without_it_on_the_same_k_points": {"sizes_of_spin_moments_μB": {"Pu": 2.38}}}, "structure": {"cell": {"a": 6.463, "b": 11.687, "c": 9.001, "beta": 98.43}, "sites": [["Rb", "2a", 0.0188, 0, 0.3569], ["Rb", "2a", 0.0361, 0.557, 0.1546], ["Cr", "2a", 0.4654, 0.1049, 0.6275], ["Cr", "2a", 0.4863, 0.556, 0.8496], ["Pu", "2a", 0.4194, 0.3041, 0.9398], ["Pu", "2a", 0.4729, 0.8293, 0.6535], ["O", "2a", 0.1798, 0.291, 0.8124], ["O", "2a", 0.2538, 0.8197, 0.5096], ["O", "2a", 0.2904, 0.0188, 0.6822], ["O", "2a", 0.3024, 0.3377, 0.1983], ["O", "2a", 0.3156, 0.5045, 0.9511], ["O", "2a", 0.3257, 0.1252, 0.044], ["O", "2a", 0.3435, 0.8203, 0.9253], ["O", "2a", 0.3586, 0.1878, 0.4888], ["O", "2a", 0.3656, 0.5141, 0.4264], ["O", "2a", 0.3675, 0.6396, 0.7188], ["O", "2a", 0.4205, 0.9418, 0.2219], ["O", "2a", 0.4225, 0.6809, 0.229]], "relaxed_in": "r²SCAN", "starting_structure": "a calculated one from the Alexandria database"}, "ground_state": {"method": "r²SCAN", "program": "dft", "energy_above_hull_meV_per_atom": 21}, "notes_on_the_results": {"notes": ["As its structure relaxed, its spins took another pattern, or gathered on other atoms, than in any order that was first compared. In most such crystals with a gap, another of our runs found a state with parallel spins that lay nearly as low, or lower. So its lead over parallel spins may not measure their coupling, and the kind of order isn't decided.", "By their coarse meshes of k-points, the list's energies can be several meV off.", "The crystal's relaxation began in space group C2 with 9 atoms in the primitive cell, and didn't keep that symmetry.", "Its opposed Pu moments are equal, as in an antiferromagnet, and it counts as ferrimagnetic only because no symmetry relates their sites. Spins are opposed in all of the Pu1–Pu2 pairs at 3.64 Å.", "This is the lowest state found from 24 collinear starts. The list's distances and energies, per Pu, are from rougher runs with fewer k-points, on one structure from earlier in the search, far from the final one. The order that ends lowest has 3/4 of Pu–Pu at 5.45 Å opposed. With the two compared states relaxed and with the full k-points, this state lies 1693 meV per Pu below parallel spins. The order that is lowest in the list ends 1693 meV per Pu above this one. The list leaves out further states, from −46 up.", "This order ends lower than any in the list, after a relaxation that strains the crystal by up to 22.5% and shifts atoms by up to 1.42 Å.", "A start with parallel spins that is relaxed from this order's structure ends 0.7 meV per Pu above it. So the larger difference holds a change of structure, and isn't only a coupling of the spins.", "The ground state's band edges weren't searched for again with spin–orbit coupling, so its gap with that may be too wide."]}}